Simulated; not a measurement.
{"formula": "Y2FeAlO6", "space_group": "P2_1/c", "property": "orbital make-up of the electronic states", "method": {"name": "r²SCAN+U (U = 2.5 eV on Fe), with Löwdin's projections of the states", "program": "our DFT code", "known_error": "In our tests on eleven compounds of Cr to Ni, VASP's U, which acts on other orbitals than our DFT code's, gave the d states 1 to 9 points more of the valence edge, in one made the lowest empty state another band's, and moved the d states' centre up by up to 0.4 eV and the anion's p down by up to 0.6 in the five where those were compared, while another choice of orbitals often changes a share by 10 to 60% of itself."}, "notes": ["Our DFT code projects the states on free atoms' orbitals, made orthogonal by Löwdin's method, and our own script averages over energy, so counts and shares are approximate.", "A shell's centre is the mean energy of the middle 80% of its filled states, over all its element's atoms, and its marks are the means around their 10% and 90% points. Its count includes its share of the bonds, so a formally empty shell has one too.", "What a shell has below the lowest energy that is counted, as in the 2s bands of N, O and F, is left out, so its count can be short.", "Energies are from the valence-band top, and states are counted down to −12 eV. A shell may have gaps between its marks, so its centre is a mean and needn't be a level. Weight in a distant band can pull a mark far out, and the centre too.", "The U lowers the filled states of the shell that it acts on and raises the empty ones, so these figures depend on its size.", "The shares of the highest filled and the lowest empty state are means over any states that are degenerate with them. Those within 0.3 eV can differ, since a flatter band nearby can outweigh that state.", "The rest of the states lies in shells that aren't named, such as most elements' outer s, or in no orbital, as between the atoms. Most metals' empty p shells aren't projected on, so their neighbours' counts and shares take in part of that weight.", "The d shell of Y is wide enough to take in part of the neighbours' states, so its weight in the filled states can be too high.", "The remaining notes are on the crystal's structure and ground state.", "In our tests on oxides, the gap in r²SCAN with a U missed measured ones by 0.5 eV on average, and was about as often too wide as too narrow.", "r²SCAN+U can choose the wrong magnetic order, or give one to a crystal that really has none."], "structure": {"cell": {"a": 5.236, "b": 5.484, "c": 9.151, "beta": 124.89}, "sites": [["Y", "4e", 0.2339, 0.0634, 0.7498], ["Fe", "2a", 0, 0, 0], ["Al", "2d", 0.5, 0, 0.5], ["O", "4e", 0.1544, 0.1923, 0.4491], ["O", "4e", 0.2566, 0.7065, 0.4466], ["O", "4e", 0.3578, 0.0323, 0.2576]], "relaxed_in": "r²SCAN+U (U = 2.5 eV on Fe)", "starting_structure": "a guess, made by putting other elements into another crystal's structure, and relaxing or resizing it with learned potentials"}, "values": {"filled_shells": {"Y 4d": {"electrons_per_atom": 1.2, "centre_eV": -2.94, "lower_mark_eV": -5.1, "upper_mark_eV": -1.2}, "Fe 3d": {"electrons_per_atom": 5.6, "centre_eV": -5.5, "lower_mark_eV": -6.7, "upper_mark_eV": -1.6}, "Al 3p": {"electrons_per_atom": 0.6, "centre_eV": -3.88, "lower_mark_eV": -5.5, "upper_mark_eV": -1.9}, "O 2p": {"electrons_per_atom": 5.1, "centre_eV": -2.38, "lower_mark_eV": -4.9, "upper_mark_eV": -0.7}}, "shares_within_0.3_eV_of_the_valence_band_top_percent": {"O 2p": 78, "Fe 3d": 16, "Y 4d": 2, "Al 3p": 1, "the rest": 4}, "shares_within_0.3_eV_of_the_conduction_band_bottom_percent": {"Fe 3d": 88, "O 2p": 9, "Y 4d": 2, "the rest": 1}, "shares_of_the_highest_filled_state_percent": {"O 2p": 80, "Fe 3d": 16, "Y 4d": 1, "the rest": 3}, "shares_of_the_lowest_empty_state_percent": {"Fe 3d": 88, "O 2p": 7, "Y 4d": 3, "the rest": 1}}, "ground_state": {"method": "r²SCAN+U", "program": "our DFT code", "energy_above_hull_meV_per_atom": 16, "magnetic_order": "antiferromagnetic"}, "run_times": {"this_property": ["Our DFT code, r²SCAN+U single point with density of states (40 atoms, 4×4×4 k-mesh, 8×8×8 k-mesh for the density of states, spin-polarised): 3.4 min on 16 vCPUs (AMD EPYC)."]}}